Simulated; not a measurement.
{"formula": "C18H14Cl2N2Zn", "space_group": "P-1", "property": "band gap", "method": {"name": "HSE06, without phonons or spin–orbit coupling, but for the values that name the coupling", "program": "dft", "known_error": ""}, "notes": ["Coordinates of k are in the reciprocal axes of the conventional cell."], "values": {"band_gap_eV": 3.68, "gap_type": "indirect", "valence_top_at": "zone-boundary point k = (0, 0, 0.5)", "conduction_bottom_at": "zone-boundary point k = (0.5, 0, 0)", "least_direct_gap_eV": 3.73, "least_direct_gap_at": "zone-boundary point k = (0, 0.5, 0)", "band_gap_with_spin_orbit_eV": 3.68}, "structure": {"cell": {"a": 8.508, "b": 9.359, "c": 10.799, "alpha": 79.79, "beta": 72.51, "gamma": 73.14}, "sites": [["N", "2i", 0.0002, 0.0502, 0.2405], ["N", "2i", 0.094, 0.6723, 0.5684], ["H", "2i", 0.0302, 0.2211, 0.5709], ["H", "2i", 0.0966, 0.6647, 0.9979], ["H", "2i", 0.1307, 0.5907, 0.2682], ["H", "2i", 0.1776, 0.6281, 0.7905], ["H", "2i", 0.1901, 0.2134, 0.8784], ["H", "2i", 0.2417, 0.8614, 0.6515], ["H", "2i", 0.3324, 0.0114, 0.1474], ["H", "2i", 0.3758, 1.0231, 0.7218], ["H", "2i", 0.3442, 0.3671, 0.3308], ["H", "2i", 0.409, 0.6491, 0.9247], ["H", "2i", 0.3989, 0.4164, 0.8541], ["H", "2i", 0.4396, 0.7836, 0.2936], ["H", "2i", 0.5227, 0.8218, -0.001], ["H", "2i", 0.4986, 0.2281, 0.4958], ["Zn", "2i", 0.0917, 0.1967, 0.2994], ["C", "2i", 0.0385, 0.8484, 0.1121], ["C", "2i", 0.0691, 0.6832, 0.4511], ["C", "2i", 0.1054, 0.9468, 0.1565], ["C", "2i", 0.1503, 0.7409, 0.0277], ["C", "2i", 0.1382, 0.1397, 0.8438], ["C", "2i", 0.1646, 0.9434, 0.7193], ["C", "2i", 0.1583, 0.577, 0.3617], ["C", "2i", 0.216, 0.5531, 0.6037], ["C", "2i", 0.2397, 0.0361, 0.759], ["C", "2i", 0.2504, 0.5425, 0.7251], ["C", "2i", 0.2814, 0.9366, 0.1136], ["C", "2i", 0.2764, 0.4537, 0.3962], ["C", "2i", 0.3218, 0.732, 0.9886], ["C", "2i", 0.3094, 0.4391, 0.5186], ["C", "2i", 0.3736, 0.4239, 0.7602], ["C", "2i", 0.3869, 0.8311, 0.0313], ["C", "2i", 0.4323, 0.3169, 0.5591], ["C", "2i", 0.4647, 0.31, 0.6772], ["Cl", "2i", 0.1836, 0.3461, 0.1214], ["Cl", "2i", 0.2898, 0.0657, 0.4026]], "relaxed_in": "r²SCAN+rVV10", "starting_structure": "a measured one from the Crystallography Open Database"}, "ground_state": {"method": "r²SCAN+rVV10", "program": "dft", "energy_above_hull_meV_per_atom": 175, "band_gap_eV": 2.99, "magnetic_order": "none"}, "notes_on_the_results": {"notes": ["Spin–orbit coupling doesn't change the gap in r²SCAN on this structure, and so is taken not to change HSE06's.", "The remaining notes are on the crystal's structure and ground state.", "Its volume ends 7% smaller than in the measured structure from which it began. The calculation leaves out thermal and zero-point expansion."]}, "run_times": {"this_property": ["HSE06 single point with band energies (74 atoms, 12 k-points, bands at 6 k-points): 26 s on 32 vCPUs (AMD EPYC).", "r²SCAN single point, 2 runs (74 atoms): 7 s (18 k-points) and 43 s (60 k-points) on 16 vCPUs.", "r²SCAN single point with band energies, 3 runs (74 atoms, 18 k-points): from 10 s (bands at 15 k-points) to 2.1 min (bands at 68 k-points) on 16 vCPUs, summing to 3.4 min.", "r²SCAN+SOC single point with band energies (74 atoms, 18 k-points, with a search for the band edges over many further k-points): 35 s on 16 vCPUs (AMD EPYC).", "Together these used 91 vCPU-minutes.", "Of these, the runs added for a study of the band edges with spin–orbit coupling (methods run: r²SCAN, r²SCAN+SOC) used 78 vCPU-minutes.", "A calculation may also rest on runs that weren't added for it."]}}